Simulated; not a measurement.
{"material": "amorphous Ge₃₆Te₃₉Se₂₅", "family": "selector and phase-change alloys", "design": {"base": "Se", "second": "Te", "second_percent": 39, "third": "Ge", "third_percent": 36, "fourth": null, "fourth_percent": 0}, "nominal_atomic_percent": {"Ge": 36.0, "Se": 25.0, "Te": 39.0}, "method": "One cell of this glass, which learned potentials quenched from the melt and DFT then relaxed. One cell's values scatter about the glass's. The melts were cooled under a load, which was chosen to bring six trial glasses near their measured densities. So fast a quench leaves more disorder than a real glass has, and the composition may really crystallise or unmix. VASP then calculated the cells in r²SCAN+rVV10 at one k-point, without spin. A cell counts as relaxed if no force is over 0.15 eV/Å. A learned potential proposes how the ions follow a strain or a field, and directions in which it slides are pinned. That can leave one cell's modulus a fifth too high. The moduli are Voigt's averages, an upper bound. Neighbours are counted within 0.4 Å of the sum of their covalent radii but not across four-membered rings, and their means are over the atoms. The mean bond length averages each kind of bond's median. The formation energy is from the elements' crystals and molecules, whose runs had their own cutoff and k-meshes, with no correction. The electrons' responses are plain r²SCAN's. The spectrum is of independent electrons on a finer mesh, with the empty bands raised by HSE06's shift. Tauc's line is fitted where α is 100,000 to 400,000 per cm. The index is at 1550 nm, from that spectrum alone. The index leaves out the defects' absorption, below the Tauc gap or under 0.25 eV in r²SCAN. A nearly gapless cell's index can be a fifth from the others'.", "check_against_measurements": {"summary": "Against measurements on chalcogenide films and glasses, this method's mean error, and its root-mean-square error in a change, were: density 3% low and 4% (32 cases, and 1 with no value); Young's modulus 14% low and 20% (32 cases); index 7% high and 11% (18 cases); dielectric constant κ 4% high and 24% (8 cases, and 2 with no value); Tauc gap 22% low and 29% (27 cases). Over amorphous materials of all sorts, they were 1% high and 2% for 50 bond lengths, and 1% high and 13% for 53 coordination numbers. Between like materials the Tauc gap did no better than predicting no change. There were too few cases to judge dielectric constant κ. No formation energy or thermal conductivity was compared.", "properties": {"density": {"bar": "met", "least_change_taken_as_resolved": "10%"}, "Young's modulus": {"bar": "missed, with an error in a change of 20%, against a bar of 13% and 44% for predicting no change", "least_change_taken_as_resolved": "22%"}, "refractive index": {"bar": "missed, with an error in a change of 11%, against a bar of 3.5% and 22% for predicting no change", "least_change_taken_as_resolved": "13%"}, "mean bond length": {"bar": "missed, with an error in a change of 2.7% among films, against a bar of 2% and 22% for predicting no change", "least_change_taken_as_resolved": "4%"}, "mean coordination number": {"bar": "missed, with an error in a change of 13% (15% among films), against a bar of 10% and 69% for predicting no change", "least_change_taken_as_resolved": "17%"}}, "failed": {"Tauc gap, between like materials": "an error in a change of 29%, against a bar of 9% and 24% for predicting no change"}}, "atoms_in_the_cell": {"Ge": 36, "Se": 25, "Te": 39}, "density_g_per_cm3": 5.114, "youngs_modulus_gpa": 21.714, "mean_coordination": 2.74, "mean_bond_length_angstrom": 2.576, "formation_energy_ev_per_atom": -0.028, "bulk_modulus_gpa": 16.453, "shear_modulus_gpa": 8.482, "failures": [], "structure_from_the_learned_potential": {"cubic_cell_side_angstrom": 14.569, "positions_angstrom": {"Ge": [[7.465, 14.336, 7.407], [10.144, 5.272, 9.664], [9.992, 10.516, 3.19], [3.414, 1.366, 13.675], [9.913, 6.217, 1.453], [4.827, 13.86, 9.307], [7.729, 8.605, 0.481], [7.503, 7.366, 11.342], [3.351, 13.037, 11.176], [9.709, 8.416, 7.305], [1.316, 0.035, 11.448], [4.112, 9.913, 3.64], [12.234, 13.515, 12.491], [13.516, 5.777, 1.901], [5.948, 1.847, 1.137], [13.174, 2.308, 10.922], [4.751, 9.31, 12.512], [3.68, 13.112, 5.595], [8.305, 2.588, 3.259], [7.239, 8.318, 2.923], [0.482, 8.49, 10.805], [13.845, 8.142, 13.81], [2.972, 2.537, 2.547], [1.488, 11.661, 2.106], [12.238, 11.307, 5.943], [6.35, 5.275, 8.112], [1.243, 4.26, 4.88], [11.788, 2.928, 3.017], [0.808, 2.978, 1.099], [3.513, 11.505, 0.569], [9.532, 0.45, 0.077], [9.927, 2.72, 12.081], [1.207, 8.801, 6.621], [4.763, 2.124, 6.951], [11.513, 8.72, 9.168], [2.388, 5.391, 8.072]], "Se": [[13.968, 0.045, 10.039], [6.475, 12.351, 8.57], [2.504, 2.246, 4.914], [6.174, 1.277, 9.042], [4.315, 4.5, 9.146], [1.16, 7.061, 12.774], [12.619, 13.073, 4.382], [7.844, 10.247, 4.172], [10.222, 11.583, 7.185], [8.565, 6.476, 3.54], [13.761, 1.731, 2.696], [5.012, 7.167, 11.604], [2.69, 5.948, 5.777], [1.218, 5.172, 2.638], [5.191, 11.547, 2.261], [13.644, 8.109, 1.628], [11.882, 1.423, 12.986], [3.999, 0.519, 1.623], [7.612, 5.024, 10.175], [3.294, 9.263, 14.377], [7.683, 0.374, 1.925], [7.773, 8.704, 9.033], [12.12, 5.243, 3.75], [5.008, 7.722, 3.44], [1.853, 9.5, 3.045]], "Te": [[10.542, 9.251, 11.585], [8.091, 0.652, 12.293], [1.55, 4.203, 11.896], [6.263, 2.645, 13.264], [2.924, 1.971, 10.761], [13.205, 6.705, 9.677], [12.976, 10.854, 9.662], [10.217, 12.478, 14.122], [2.653, 13.999, 7.817], [1.62, 13.492, 3.966], [6.268, 7.734, 7.223], [0.78, 3.301, 8.332], [0.804, 0.367, 13.961], [14.082, 10.725, 13.327], [10.524, 13.909, 8.292], [10.762, 2.529, 9.486], [11.739, 9.141, 4.616], [14.464, 11.343, 7.364], [11.726, 6.946, 12.766], [3.553, 10.548, 10.485], [13.572, 11.694, 1.294], [13.646, 3.874, 6.24], [10.212, 13.152, 3.536], [4.428, 10.673, 6.088], [10.038, 12.987, 11.014], [7.77, 6.155, 14.281], [10.249, 9.195, 0.904], [13.55, 7.403, 6.946], [10.385, 1.814, 4.859], [7.051, 10.352, 13.232], [10.033, 5.755, 7.088], [9.959, 3.35, 1.165], [2.395, 7.874, 8.978], [6.874, 3.679, 6.19], [4.654, 13.216, 13.41], [5.225, 3.977, 2.429], [5.665, 0.15, 5.121], [3.166, 4.262, 14.146], [13.243, 4.439, 14.332]]}}, "structure_relaxed_by_dft": {"cubic_cell_side_angstrom": 14.59, "positions_angstrom": {"Ge": [[7.511, 14.536, 7.506], [10.184, 5.258, 9.638], [10.121, 10.442, 3.215], [3.275, 1.275, 13.777], [9.74, 6.174, 1.442], [4.847, 13.876, 9.316], [7.665, 8.627, 0.49], [7.69, 7.287, 11.398], [3.354, 13.004, 11.157], [9.635, 8.261, 7.164], [1.273, 14.529, 11.413], [4.097, 9.944, 3.672], [12.291, 13.649, 12.417], [13.424, 5.798, 1.902], [5.86, 1.912, 1.108], [13.241, 2.31, 10.902], [4.875, 9.33, 12.503], [3.674, 13.246, 5.528], [8.229, 2.461, 3.37], [7.23, 8.376, 2.949], [0.461, 8.475, 10.857], [13.909, 8.23, 13.856], [2.945, 2.686, 2.517], [1.509, 11.664, 2.094], [12.425, 11.244, 6.008], [6.335, 5.307, 8.158], [1.138, 4.186, 4.87], [11.765, 2.86, 3.069], [0.713, 3.044, 1.06], [3.505, 11.462, 0.554], [9.36, 0.55, 0.103], [9.975, 2.85, 12.067], [1.309, 8.953, 6.656], [4.713, 2.195, 6.988], [11.844, 8.547, 8.595], [2.3, 5.382, 8.083]], "Se": [[13.865, 14.539, 10.068], [6.572, 12.462, 8.563], [2.451, 2.212, 4.881], [6.089, 1.339, 9.146], [4.284, 4.544, 9.153], [1.157, 7.059, 12.856], [12.701, 13.046, 4.435], [7.938, 10.292, 4.169], [10.329, 11.51, 7.162], [8.564, 6.521, 3.586], [13.687, 1.677, 2.596], [5.189, 7.188, 11.589], [2.606, 5.882, 5.764], [1.116, 5.162, 2.605], [5.183, 11.544, 2.276], [13.583, 8.15, 1.64], [11.898, 1.527, 13.018], [3.923, 0.574, 1.664], [7.625, 4.987, 10.202], [3.419, 9.201, 14.378], [7.568, 0.305, 1.82], [7.979, 8.675, 9.091], [12.038, 5.198, 3.745], [5.037, 7.763, 3.59], [1.837, 9.514, 3.083]], "Te": [[10.684, 9.622, 11.454], [8.024, 0.859, 12.373], [1.656, 4.17, 11.996], [6.103, 2.789, 13.252], [2.864, 1.927, 10.764], [13.207, 6.601, 9.889], [12.818, 10.648, 9.814], [10.295, 12.729, 14.318], [2.667, 14.042, 7.809], [1.629, 13.6, 3.843], [6.325, 7.8, 7.35], [0.813, 3.158, 8.291], [0.766, 0.103, 13.931], [14.199, 10.799, 13.385], [10.619, 13.828, 8.221], [10.776, 2.524, 9.495], [11.895, 9.08, 4.628], [0.085, 11.369, 7.343], [11.73, 7.245, 12.583], [3.73, 10.523, 10.444], [13.609, 11.764, 1.321], [13.605, 3.77, 6.297], [10.319, 13.095, 3.562], [4.37, 10.806, 6.089], [10.094, 13.168, 10.952], [7.593, 6.134, 14.363], [10.252, 9.125, 0.846], [13.717, 7.349, 7.004], [10.355, 1.797, 4.949], [7.121, 10.423, 13.268], [10.074, 5.633, 7.025], [9.886, 3.221, 1.165], [2.407, 7.872, 9.023], [6.924, 3.655, 6.29], [4.602, 13.218, 13.454], [5.365, 3.96, 2.586], [5.727, 0.25, 5.175], [3.306, 4.327, 14.249], [13.045, 4.52, 14.354]]}}, "run_times": ["melt and quench on a learned NEP in LAMMPS, and an anneal on PET-MAD-S 1.6, 6 runs (100 atoms): 962 to 1,102 s each on 4 vCPUs (AMD EPYC).", "r²SCAN+rVV10 relaxation in VASP, 6 runs (100 atoms): 597 to 1,720 s each on 16 vCPUs (AMD EPYC, Intel Xeon).", "r²SCAN response to a field in VASP, with no result: 65 s on 16 vCPUs (Intel Xeon).", "r²SCAN+rVV10 elastic constants in VASP, 6 runs (100 atoms): 626 to 1,224 s each on 16 vCPUs (AMD EPYC, Intel Xeon).", "HSE06 levels in VASP, 4 runs (100 atoms): 171 to 296 s each on 16 vCPUs (AMD EPYC, Intel Xeon).", "r²SCAN optical spectrum in VASP, 4 runs (100 atoms): 420 to 945 s each on 16 vCPUs (AMD EPYC, Intel Xeon).", "r²SCAN response to a field in VASP, 3 runs (100 atoms): 1,526 to 3,342 s each on 16 vCPUs (AMD EPYC, Intel Xeon).", "r²SCAN+rVV10 force constants in VASP, 3 runs (100 atoms): 452 to 757 s each on 16 vCPUs (AMD EPYC)."]}